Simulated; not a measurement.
{"formula": "K2RuO2F4", "space_group": "C2/m", "property": "relaxed structure and formation energy", "method": {"name": "r²SCAN", "program": "dft", "known_error": "On oxides and halides in our tests, it missed measured formation enthalpies by 0.07 eV per atom and volumes by 1% on average. Its competing phases and elements may have used any of our builds. Put on one zero, their energies agreed within 0.13 meV per atom in nine of ten, but about one magnetic run in fifty ended in another state."}, "notes": ["A learned potential took the relaxation's first steps, and DFT finished it. No distortion of lower symmetry was looked for, except any that an order of spins or orbitals brings, so the crystal may be unstable against one.", "The hull is built from a list of measured and predicted phases of these elements, in the same method. Most of those were relaxed by a learned potential and then loosely by DFT, which in a few left the potential's cell as it was.", "In our tests the cohesive energies of 22 transition metals missed by 0.4 eV per atom on average, and a compound carries its elements' errors in proportion.", "The formation energy is relative to bcc K, hcp Ru, O₂ molecules and F₂ molecules.", "Our list of phases has no other structure of this formula, so none was compared.", "The gap in r²SCAN is typically 20 to 30% too narrow, by our tests."], "values": {"formation_energy_eV_per_atom": -2.155, "energy_above_hull_meV_per_atom": 10, "cohesive_energy_eV_per_atom": 4.07, "band_gap_eV": 1.45, "gap_is_direct": false, "least_direct_gap_eV": 1.47, "density_g_per_cm3": 3.64, "volume_Å3_per_atom": 14.58, "magnetic_order": "none", "dimensions_of_bonding": 3, "is_polar": false, "nearest_neighbours_Å": {"Ru–O": 1.71, "Ru–F": 1.98, "K–F": 2.82}, "neighbours": {"K": "8 F (4 at 2.82, 2 at 2.83 and 2 at 2.88 Å) and 4 O (1 at 2.84, 2 at 2.97 and 1 at 3.24 Å) [KF₈O₄ anticuboctahedron]", "Ru": "2 O at 1.71 Å (180° apart) and 4 F at 1.98 Å [RuO₂F₄ octahedron, uneven bonds, angles 86 to 94°]", "O": "1 Ru at 1.71 Å and 4 K (1 at 2.84, 2 at 2.97 and 1 at 3.24 Å)", "F": "1 Ru at 1.98 Å and 4 K (2 at 2.82, 1 at 2.83 and 1 at 2.88 Å)"}, "shortest_distances_of_other_pairs_Å": {"K–Ru": 3.58, "K–K": 3.66}, "lowest_mixture_of_other_formulas": [{"formula": "K2RuOF4", "space_group": "Pbam", "share_of_atoms": 0.889, "formation_energy_eV_per_atom": -2.431, "structure_is_by_analogy": true}, {"formula": "O2", "space_group": "C2/m", "share_of_atoms": 0.111, "formation_energy_eV_per_atom": -0.028, "structure_is_from": "the Materials Project"}], "energy_above_that_mixture_meV_per_atom": 10}, "structure": {"cell": {"a": 9.631, "b": 5.915, "c": 4.608, "beta": 91.65}, "sites": [["K", "4i", 0.3404, 0, 0.7051], ["Ru", "2a", 0, 0, 0], ["O", "4i", 0.1347, 0, 0.2503], ["F", "8j", 0.0935, 0.2451, 0.7886]], "relaxed_in": "r²SCAN", "before_relaxation": {"source": "a calculated one from the Alexandria database", "space_group": "C2/m", "cell": {"a": 9.845, "b": 6.063, "c": 4.755, "beta": 92.39}, "sites": [["K", "4i", 0.3397, 0, 0.7048], ["Ru", "2a", 0, 0, 0], ["O", "4i", 0.1332, 0, 0.2523], ["F", "8j", 0.094, 0.2428, 0.7947]]}}, "notes_on_the_results": {"notes": ["The relaxed crystal is itself among the listed phases, one from Alexandria.", "No moments survive from a start with parallel spins.", "The band gap is indirect, from a point near k = (0.06, 0.49, −0.29) to the zone-boundary point k = (0.5, 0.5, −0.5). The least direct gap lies at the zone-boundary point k = (0.5, 0.5, −0.5). Here k is in the reciprocal axes of the conventional cell."]}, "run_times": {"relaxation_and_ground_state": ["The learned potential PET-MAD, first guess at the structure, which DFT may not use (9 atoms): 15 s on 4 vCPUs (Intel Xeon).", "r²SCAN single point, 2 runs (9 atoms): 13 s (72 k-points, spin-polarised) and 15 s (288 k-points) on 4 vCPUs (Intel Xeon).", "r²SCAN relaxation (9 atoms, 72 k-points, 5 steps): 11 s on 4 vCPUs (Intel Xeon).", "r²SCAN single point with band energies, 2 runs (9 atoms, 72 k-points): 5 s (bands at 22 k-points) and 11 s (bands at 135 k-points) on 4 vCPUs (Intel Xeon).", "Together these used 4.7 vCPU-minutes."]}}